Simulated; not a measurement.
{"formula": "Ti9SnO20", "space_group": "C2/m", "property": "electric field gradients and quadrupole couplings", "method": {"name": "r²SCAN", "program": "dft", "known_error": "In our tests on 74 crystals, 83 quadrupole couplings of various elements lay typically 10% from the measured ones, and within 25% four times in five, though small ones can be far off."}, "notes": ["The gradients are for atoms at rest. Vzz is the tensor's principal value of largest size. A coupling is the size of eQVzz/h, for the isotope's tabulated quadrupole moment Q (Stone, IAEA, INDC(NDS)-0833, 2021). A site's number counts its element's sites in the structure's order.", "Spin–orbit coupling is left out, which can move the gradients at and beside Sn. In our tests it moved some heavy elements' by next to nothing, and Bi's in Bi₂Se₃ by over half.", "The remaining notes are on the crystal's structure and ground state.", "The gap in r²SCAN is typically 20 to 30% too narrow, by our tests."], "caution": "Some of these results are doubtful; see the notes after them.", "values": {"sites": {"Ti1": {"Vzz_1e21_V_per_m2": -3.39, "asymmetry": 0.42, "Vzz_axis": "at 24° to its shortest bond (to O)", "isotope": "49Ti", "quadrupole_coupling_size_MHz": 20.3, "highest_NQR_line_MHz": 4.26}, "Ti2": {"Vzz_1e21_V_per_m2": -2.81, "asymmetry": 0.41, "Vzz_axis": "at 43° to its shortest bond (to O)", "isotope": "49Ti", "quadrupole_coupling_size_MHz": 16.8, "highest_NQR_line_MHz": 3.54}, "Ti3": {"Vzz_1e21_V_per_m2": -2.35, "asymmetry": 0.76, "Vzz_axis": "at 84° to its shortest bond (to O)", "isotope": "49Ti", "quadrupole_coupling_size_MHz": 14.0, "highest_NQR_line_MHz": 2.82}, "Ti4": {"Vzz_1e21_V_per_m2": 2.37, "asymmetry": 0.22, "Vzz_axis": "at 44° to its shortest bond (to O)", "isotope": "49Ti", "quadrupole_coupling_size_MHz": 14.2, "highest_NQR_line_MHz": 3.02}, "Ti5": {"Vzz_1e21_V_per_m2": -2.29, "asymmetry": 0.43, "Vzz_axis": "at 87° to its shortest bond (to O)", "isotope": "49Ti", "quadrupole_coupling_size_MHz": 13.7, "highest_NQR_line_MHz": 2.87}, "Sn": {"Vzz_1e21_V_per_m2": -3.99, "asymmetry": 0.53}, "O1": {"Vzz_1e21_V_per_m2": 2.56, "asymmetry": 0.96, "isotope": "17O", "quadrupole_coupling_size_MHz": 1.59, "highest_NQR_line_MHz": 0.422}, "O2": {"Vzz_1e21_V_per_m2": 5.44, "asymmetry": 0.68, "isotope": "17O", "quadrupole_coupling_size_MHz": 3.37, "highest_NQR_line_MHz": 0.939}, "O3": {"Vzz_1e21_V_per_m2": 2.54, "asymmetry": 0.98, "isotope": "17O", "quadrupole_coupling_size_MHz": 1.57, "highest_NQR_line_MHz": 0.417}, "O4": {"Vzz_1e21_V_per_m2": -3.22, "asymmetry": 0.56, "isotope": "17O", "quadrupole_coupling_size_MHz": 1.99, "highest_NQR_line_MHz": 0.567}, "O5": {"Vzz_1e21_V_per_m2": -2.81, "asymmetry": 0.86, "isotope": "17O", "quadrupole_coupling_size_MHz": 1.74, "highest_NQR_line_MHz": 0.472}, "O6": {"Vzz_1e21_V_per_m2": 2.53, "asymmetry": 0.98, "isotope": "17O", "quadrupole_coupling_size_MHz": 1.57, "highest_NQR_line_MHz": 0.416}, "O7": {"Vzz_1e21_V_per_m2": -4.94, "asymmetry": 0.92, "isotope": "17O", "quadrupole_coupling_size_MHz": 3.06, "highest_NQR_line_MHz": 0.819}, "O8": {"Vzz_1e21_V_per_m2": 2.75, "asymmetry": 1.0, "isotope": "17O", "quadrupole_coupling_size_MHz": 1.7, "highest_NQR_line_MHz": 0.45}}}, "structure": {"cell": {"a": 13.591, "b": 6.521, "c": 7.188, "beta": 94.26}, "sites": [["Ti", "2a", 0, 0, 0], ["Ti", "4i", 0.2007, 0, 0.189], ["Ti", "4i", 0.2067, 0, 0.6928], ["Ti", "4i", 0.4005, 0, 0.4037], ["Ti", "4i", 0.3999, 0, 0.906], ["Sn", "2c", 0, 0, 0.5], ["O", "4g", 0, 0.3058, 0], ["O", "4i", 0.0625, 0, 0.2503], ["O", "4i", 0.139, 0, 0.9441], ["O", "4i", 0.2603, 0, 0.4545], ["O", "4i", 0.3383, 0, 0.1401], ["O", "4i", 0.4611, 0, 0.6543], ["O", "8j", 0.1054, 0.201, 0.6063], ["O", "8j", 0.1989, 0.3051, 0.1995]], "relaxed_in": "r²SCAN", "starting_structure": "a calculated one from the Materials Project"}, "ground_state": {"method": "r²SCAN", "program": "dft", "energy_above_hull_meV_per_atom": 23, "magnetic_order": "none"}, "notes_on_the_results": {"notes": ["Where the asymmetry is near 1, Vzz's sign and axis say little."]}, "run_times": {"this_property": ["r²SCAN single point with electric field gradients (30 atoms, 144 k-points): 13 s on 16 vCPUs (AMD EPYC)."]}}